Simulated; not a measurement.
{"material": "amorphous B₅₅C₄₅ at 1.719 g/cm³", "nominal_atomic_percent": {"B": 55.0, "C": 45.0}, "how_its_cells_were_made": "Learned potentials (NEPs) cooled 6 melts of about 100 atoms (starting temperature 2900 to 3300 K) at 6.3 to 7.2 K/ps, at the stated density. Of several coolings of each, the amorphous one of lowest energy was annealed by the learned potential PET-MAD. The amorphous ones were 6 from NEP89. VASP, in r²SCAN+rVV10 without spin, then relaxed each glass's atoms at 0 K. Springs hindered gas molecules from forming while it was hot. The density is an input. So fast a quench leaves far more dangling bonds than a real film has, and the composition may really crystallise or unmix.", "remarks": ["Some of these results are doubtful; see the notes after them."], "cell": "Number 1 of 4. One cell's values scatter about the glass's.", "atoms_in_the_cell": {"B": 54, "C": 44}, "structure": {"method": "A learned potential's quench, last relaxed in r²SCAN+rVV10 by our DFT code.", "cubic_cell_side_angstrom": 10.242, "positions_angstrom": {"B": [[1.25, 7.86, 4.7], [4.72, 7.8, 6.52], [4.71, 1.25, 3.69], [8.99, 0.36, 3.21], [3.28, 2.22, 1.31], [2.26, 5.01, 5.32], [5.06, 3.26, 5.47], [5.82, 9.85, 2.26], [6.75, 9.29, 10.23], [5.08, 2.0, 7.62], [6.13, 2.95, 2.35], [7.04, 4.04, 8.71], [8.21, 2.81, 0.79], [9.47, 4.07, 8.79], [0.89, 5.37, 4.28], [4.64, 3.72, 7.28], [0.32, 1.95, 1.96], [9.67, 3.57, 4.27], [7.4, 8.31, 3.39], [3.66, 2.84, 4.24], [5.9, 6.1, 3.48], [5.44, 8.78, 8.43], [8.25, 9.19, 8.17], [6.84, 0.58, 1.15], [6.71, 2.97, 9.97], [5.4, 3.32, 8.75], [4.04, 4.84, 5.03], [6.93, 10.19, 6.0], [6.79, 7.3, 4.95], [3.46, 2.38, 7.45], [6.99, 8.32, 7.19], [4.09, 2.3, 9.08], [4.35, 2.63, 2.57], [0.3, 9.91, 0.97], [9.08, 8.13, 5.63], [6.38, 5.57, 6.63], [8.47, 5.92, 4.15], [2.19, 1.02, 0.36], [4.15, 0.03, 0.51], [1.19, 3.22, 0.08], [4.81, 8.58, 4.06], [2.87, 9.25, 7.98], [3.12, 9.5, 2.71], [3.38, 6.54, 4.34], [7.69, 9.82, 2.42], [1.87, 4.29, 8.21], [10.05, 4.97, 6.34], [1.12, 10.08, 3.28], [2.0, 3.32, 4.44], [2.78, 9.0, 5.3], [1.35, 3.16, 6.18], [0.46, 1.15, 5.22], [5.68, 1.07, 6.32], [4.31, 4.16, 3.2]], "C": [[6.0, 7.66, 3.65], [7.55, 4.9, 7.47], [0.61, 2.64, 4.74], [2.16, 9.67, 6.61], [8.01, 9.64, 0.79], [1.64, 0.81, 6.26], [9.3, 9.63, 0.15], [0.14, 0.42, 2.37], [1.63, 2.3, 1.16], [9.21, 2.74, 1.98], [8.19, 9.17, 6.57], [6.77, 2.2, 1.07], [3.87, 7.91, 5.19], [7.27, 3.87, 3.09], [3.45, 3.71, 8.38], [4.43, 5.58, 3.59], [5.16, 1.78, 5.02], [6.24, 7.18, 6.44], [0.31, 8.17, 5.94], [2.9, 9.64, 1.21], [9.31, 0.55, 4.75], [3.62, 1.39, 10.19], [8.63, 3.25, 3.13], [7.21, 5.21, 3.47], [8.94, 4.76, 7.46], [1.75, 9.4, 9.11], [0.87, 8.94, 6.96], [8.31, 7.47, 4.46], [4.19, 8.51, 7.84], [1.35, 4.64, 6.72], [5.55, 9.77, 0.78], [9.49, 9.32, 9.01], [0.7, 3.96, 9.21], [9.69, 5.08, 4.75], [6.86, 8.92, 8.71], [5.22, 4.62, 6.1], [1.68, 9.69, 0.33], [8.28, 0.04, 5.48], [8.18, 3.5, 9.63], [4.62, 9.93, 3.3], [2.2, 2.0, 6.69], [2.01, 9.17, 3.94], [1.82, 6.49, 4.26], [0.55, 9.25, 8.39]]}}, "density": {"method": "It's an input.", "g_per_cm3": 1.72}, "pressure": {"method": "The static pressure at that density, in r²SCAN+rVV10 by our DFT code.", "known_error": "It was within 1.5 GPa of VASP's in 19 films. It depends on the quench, and isn't a prediction of a deposited film's stress.", "gpa": -4.2}, "thermal_conductivity": {"method": "Calculated by the harmonic theory of Allen and Feldman, in r²SCAN+rVV10 without spin, by our plane-wave PAW DFT code. That relaxed the cell's atoms again at its volume, to 0.003 eV/Å, and found its force constants by perturbation theory, at 500 eV and the k-point (¼, ¼, ¼). They were interpolated to 4×4×4 wavevectors. The long-ranged forces of the Born charges are left out in this cell, where the filled and empty levels at that k-point, which may be a defect's, lie within 0.5 eV, and the levels there are smeared by 0.05 eV. A mode's diffusivity sums its couplings to the others by the heat flux, and we gave that sum's delta function a Gaussian's standard deviation of 2.2 meV, which is four spacings of the lower half of the modes. The modes have Bose–Einstein statistics, and the structure is frozen at every temperature. Anharmonicity, the long free paths of sound waves, any electrons' heat and a film's interfaces are left out.", "known_error": "It failed its check, and can read far too low. For 17 films of silicon nitride, silicon and carbon at room temperature, it gave a median 0.7 of the measured value, and 0.4 to 1.0 for eight in ten. It told them apart no better than one constant does. Hydrogenated silicon came out at a third of the measured value, and a bulk diamond-like carbon at under a tenth. Three carbon films read 0.8 to 1.5 at room temperature, and 0.4 to 0.9 at 100 K.", "cautions": ["Some of these results are doubtful; see the notes after them."], "at_300_k_w_per_m_k": 1.29, "along_x_y_and_z_at_300_k_w_per_m_k": [1.81, 0.836, 1.23], "by_temperature_w_per_m_k": {"100 K": 0.382, "150 K": 0.654, "200 K": 0.907, "250 K": 1.12, "300 K": 1.29, "400 K": 1.54, "500 K": 1.69, "600 K": 1.79}, "notes_on_the_results": {"cautions": ["In this cell, halving or doubling the Gaussian changes the value at 100 K by 16%."]}}, "notes_on_the_results": {"remarks": ["At this density 2 of the 6 melts ended with a large hole, or with no network that runs through the cell in all three directions, and are left out.", "The cells that count have small voids, as 4% of their volume lies over 2.5 Å from any atom."]}, "run_times": ["r²SCAN+rVV10 relaxation, perturbation theory and Allen–Feldman sums in our DFT code (98 atoms): 340 s on 16 vCPUs (AMD EPYC)."]}